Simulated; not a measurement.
{"material": "amorphous SiO₂/largely crystalline HfO₂ with an oxide layer of 75% Ho and 25% Ti", "family": "dipole layers between amorphous silica and largely crystalline hafnia", "design": {"dopant": "Ti", "codopant": "Ho", "share": 75}, "added_cations_1e14_per_cm2": {"Ho": 5.44, "Ti": 1.81}, "method": "Learned potentials made this structure. NEP89 quenched the two films, and PET-MAD relaxed them, and then, with every mass set to 25 u, melted the middle of the stack at 5000 K, held it at 3200 K for 4.5 ps, cooled it to 1400 K in 9 ps and then to 100 K, and relaxed it. r²SCAN in our DFT code at 500 eV (PAW, Γ point, dipole correction) then relaxed it for up to 12 steps, towards 0.12 eV/Å. Atoms tagged 0 stayed where the potentials put them, and those tagged 2 moved as one body. The undoped stacks' and crystalline oxides' values were calculated beforehand in our DFT code, with the same PAW files. A threshold shift is the vacuum step of a blank, which is the same stack with a layer of HfO₂, less this stack's. The learned potential is poor for open 4f shells, so it melted Y in place of Ho, and only the DFT relaxation tells the two apart. There Ho is trivalent, with its 4f electrons held in the core, so their levels are left out of the gap.", "check_against_measurements": "This method missed its check: for six elements, differences between mean shifts were 0.32 V off, where 0.25 was allowed and predicting no change gives 0.44. That supports a large change's direction, and not its size. The other quantities are unchecked. No measured shift was compared for Ho. Measured with Ti alone, in other stacks: about +0.25 V for 1 nm of its oxide (Maeng et al., Applied Physics Letters 96, 082905, 2010).", "limits": "There is no silicon channel, gate metal or fixed charge, and the layer was put at the interface by hand. The potentials have no explicit long-range electrostatics. PET-MAD's energies favour large dipoles more than r²SCAN's do, so it probably exaggerates differences between layers. The slab's free faces can set its gap. The melt's height is fixed by an assumed volume for each oxide, which the added thickness mostly repeats.", "note": "This is one small glass. Its step scatters from glass to glass by 0.6 to 1.2 V, depending on the layer, so only the mean of many is a prediction. A state's shares are as our DFT code divides it among the atoms, and another division would give other shares.", "caution": "Some of these results are doubtful; see the notes after them.", "zero_of_the_shifts": "The blank only adds HfO₂ to HfO₂, which should shift nothing, yet its vacuum step lies 0.26 ± 0.05 V from that of the stack with no layer, for an unknown cause. So the zero of these shifts is unsure by about that much, and those from the blank were mostly more negative than the measured ones. This layer's mean shift is negative from the blank and positive from the stack with no layer, so the calculation doesn't show which way it moves a threshold.", "threshold_shift_of_all_cells_V": {"mean": -0.199, "standard_error": 0.074, "cells": 127, "mean_from_the_stack_with_no_layer": 0.061}, "r2SCAN": {"vacuum_step_hafnia_less_silica_eV": -1.888, "slab_gap_eV": 3.652, "highest_filled_state_shares": {"O": 0.95, "Si": 0.02, "Hf": 0.01, "Ho": 0.02, "Ti": 0.0}, "lowest_empty_state_shares": {"O": 0.23, "Si": 0.01, "Hf": 0.04, "Ho": 0.01, "Ti": 0.72}, "threshold_shift_V": 0.295, "largest_force_left_eV_per_angstrom": 0.05, "dopants": {"Ho": {"effective_coordination_number": 4.66, "oxygen_bond_angstrom": 2.218, "share_of_its_oxygens_on_Si": 0.48, "share_of_its_oxygens_on_Hf": 0.6}, "Ti": {"effective_coordination_number": 3.96, "oxygen_bond_angstrom": 1.811, "share_of_its_oxygens_on_Si": 0.62, "share_of_its_oxygens_on_Hf": 0.38}}, "Si_O_Si_bridges": 40, "oxygens_on_one_Si": 16, "O_O_bonds": 0}, "structure_from_the_learned_potentials": {"cell_angstrom": [10.5, 10.5, 29.0], "elements": "O O O Si O Si O Si O O O Si Si O Si O Si O O Si O O O Si Si O O O Si Si O Si O Si O Si O Si O Si O O Si O Si O O O O Si O O O O O O O O O O Si O Si O Si O O O O O Si O O O O O Hf O Hf Hf Hf Hf O O O O Hf O O Hf O O Hf O O Hf O O Hf O O O Hf O O O O Hf O Hf Hf O O O Hf O Hf O Hf O Hf O O Hf O O O O O O O O O O Hf Hf O Hf O Hf O O Hf O Ho O Ti O Ho Ti O O O Ho O O Ho O O O Ho O Ho O O", "tags": "000101100101110000010110110111000110101010011011010010101100001101010001111121112211212122222212221121112121221222111212111222212112112122122112111111111111111111111", "positions_angstrom": [[5.747, 2.725, 7.562], [1.735, 3.892, 5.594], [0.318, 4.396, 7.74], [6.247, 3.065, 9.065], [6.294, 5.914, 7.422], [3.679, 4.151, 10.731], [2.325, 4.148, 9.81], [0.259, 4.372, 6.113], [9.318, 0.576, 5.332], [3.351, 3.354, 12.142], [5.131, 6.697, 5.326], [9.574, 8.368, 11.144], [0.973, 4.882, 9.184], [1.092, 3.401, 14.95], [8.843, 1.992, 5.992], [10.344, 5.91, 5.709], [7.461, 5.685, 8.524], [9.013, 8.357, 5.972], [1.593, 8.544, 7.696], [6.643, 8.006, 10.439], [6.5, 4.325, 5.371], [5.729, 8.94, 9.49], [10.054, 9.561, 12.169], [5.953, 2.95, 5.973], [1.557, 7.965, 9.193], [5.652, 7.754, 11.704], [3.918, 0.04, 8.559], [10.272, 4.822, 10.264], [6.862, 7.036, 14.529], [4.235, 8.964, 8.895], [9.634, 3.344, 5.502], [9.035, 6.769, 6.174], [1.346, 0.962, 8.364], [0.113, 2.21, 14.393], [1.955, 5.382, 18.791], [6.416, 5.857, 5.793], [0.235, 8.426, 9.993], [2.049, 9.017, 6.213], [6.843, 1.853, 9.96], [10.226, 0.905, 8.395], [7.041, 6.54, 9.827], [4.352, 7.884, 7.665], [3.193, 3.701, 6.322], [1.522, 6.382, 9.008], [4.928, 6.525, 12.454], [0.735, 9.336, 5.356], [2.986, 8.451, 9.843], [4.212, 5.584, 11.329], [9.304, 1.963, 7.561], [6.706, 1.561, 11.557], [8.743, 6.346, 7.746], [9.842, 10.011, 7.668], [0.924, 5.504, 12.54], [4.4, 3.028, 5.408], [8.058, 8.778, 10.667], [3.531, 5.275, 6.803], [4.916, 3.594, 9.845], [3.751, 6.768, 13.556], [7.236, 1.981, 5.657], [2.794, 10.474, 6.321], [9.833, 9.723, 6.068], [7.792, 6.409, 5.218], [10.003, 5.357, 11.809], [9.426, 6.892, 11.736], [3.943, 6.858, 6.429], [9.885, 1.025, 9.968], [7.516, 4.09, 8.841], [7.222, 8.541, 14.109], [2.828, 7.73, 5.615], [3.059, 2.506, 7.444], [2.815, 0.906, 7.673], [8.108, 1.038, 12.241], [5.845, 7.895, 20.016], [3.893, 0.011, 17.983], [9.331, 9.432, 16.218], [4.437, 2.625, 17.748], [0.514, 5.53, 23.351], [0.329, 1.962, 12.769], [0.572, 1.61, 19.568], [0.434, 6.462, 19.622], [2.265, 8.194, 22.246], [7.512, 5.531, 23.351], [9.171, 5.494, 19.15], [5.939, 9.976, 16.459], [7.514, 6.783, 21.768], [7.326, 1.977, 18.07], [9.263, 8.194, 22.249], [7.53, 9.839, 18.59], [7.511, 4.059, 21.964], [5.76, 2.943, 22.253], [0.512, 9.309, 21.964], [9.261, 4.383, 23.778], [7.514, 0.278, 23.357], [7.511, 1.532, 21.776], [5.607, 0.231, 19.845], [0.513, 0.277, 23.358], [5.767, 9.631, 23.779], [2.263, 4.38, 23.781], [9.363, 9.126, 18.349], [2.242, 7.823, 20.096], [7.516, 9.312, 21.96], [10.412, 5.366, 16.678], [7.542, 6.626, 19.702], [2.213, 0.176, 19.801], [5.758, 1.575, 23.73], [2.122, 8.836, 16.222], [2.261, 6.823, 23.719], [8.533, 5.787, 16.835], [5.763, 6.826, 23.721], [4.012, 5.53, 23.349], [6.171, 3.526, 18.248], [4.009, 4.057, 21.961], [9.261, 9.629, 23.782], [9.264, 1.573, 23.73], [1.45, 4.287, 16.995], [9.267, 2.552, 20.161], [5.613, 9.299, 18.43], [2.26, 1.57, 23.732], [4.742, 1.116, 16.324], [5.76, 4.385, 23.775], [2.269, 9.13, 18.461], [2.868, 5.278, 15.87], [7.25, 4.328, 16.712], [2.261, 2.94, 22.256], [0.512, 6.782, 21.766], [4.013, 6.783, 21.766], [2.265, 9.628, 23.777], [0.509, 7.852, 18.212], [9.265, 6.824, 23.723], [9.235, 7.916, 20.133], [5.822, 7.001, 15.764], [0.512, 1.53, 21.774], [6.018, 5.378, 19.139], [2.336, 2.703, 20.175], [9.261, 2.942, 22.255], [3.915, 1.46, 19.651], [4.01, 1.531, 21.774], [5.766, 8.194, 22.247], [7.919, 7.435, 17.857], [4.015, 0.278, 23.357], [4.017, 9.31, 21.963], [9.566, 0.124, 19.689], [7.716, 1.07, 19.75], [0.513, 4.057, 21.964], [7.594, 3.826, 14.007], [8.972, 4.403, 12.559], [0.63, 9.889, 16.035], [0.88, 2.657, 17.907], [2.4, 4.782, 13.676], [9.832, 0.826, 11.745], [0.647, 0.776, 14.975], [6.203, 5.946, 13.372], [8.193, 6.138, 14.906], [4.483, 1.763, 13.211], [5.669, 2.797, 20.125], [6.312, 2.907, 12.425], [3.729, 7.27, 15.753], [6.084, 1.747, 14.941], [0.669, 10.398, 17.788], [5.542, 0.509, 11.921], [3.965, 6.339, 19.599], [3.985, 7.889, 18.023], [7.598, 10.433, 15.014], [3.443, 1.071, 14.961], [9.033, 2.282, 14.751]]}, "structure_after_r2SCAN": {"cell_angstrom": [10.5, 10.5, 29.0], "elements": "O O O Si O Si O Si O O O Si Si O Si O Si O O Si O O O Si Si O O O Si Si O Si O Si O Si O Si O Si O O Si O Si O O O O Si O O O O O O O O O O Si O Si O Si O O O O O Si O O O O O Hf O Hf Hf Hf Hf O O O O Hf O O Hf O O Hf O O Hf O O Hf O O O Hf O O O O Hf O Hf Hf O O O Hf O Hf O Hf O Hf O O Hf O O O O O O O O O O Hf Hf O Hf O Hf O O Hf O Ho O Ti O Ho Ti O O O Ho O O Ho O O O Ho O Ho O O", "tags": "000101100101110000010110110111000110101010011011010010101100001101010001111121112211212122222212221121112121221222111212111222212112112122122112111111111111111111111", "positions_angstrom": [[5.747, 2.725, 7.562], [1.735, 3.892, 5.594], [0.318, 4.396, 7.74], [6.296, 3.019, 9.047], [6.294, 5.914, 7.422], [3.698, 4.069, 10.635], [2.334, 4.09, 9.743], [0.259, 4.372, 6.113], [9.318, 0.576, 5.332], [3.374, 3.272, 12.046], [5.131, 6.697, 5.326], [9.57, 8.289, 11.138], [0.99, 4.868, 9.166], [1.247, 3.181, 14.784], [8.843, 1.992, 5.992], [10.344, 5.91, 5.709], [7.461, 5.685, 8.524], [9.013, 8.357, 5.972], [1.593, 8.544, 7.696], [6.638, 8.001, 10.417], [6.5, 4.325, 5.371], [5.748, 8.939, 9.456], [10.054, 9.463, 12.191], [5.953, 2.95, 5.973], [1.572, 7.947, 9.187], [5.609, 7.726, 11.65], [3.918, 0.04, 8.559], [10.297, 4.796, 10.244], [6.923, 6.88, 14.349], [4.241, 8.965, 8.887], [9.634, 3.344, 5.502], [9.035, 6.769, 6.174], [1.346, 0.962, 8.364], [0.177, 2.067, 14.261], [2.061, 5.086, 18.574], [6.416, 5.857, 5.793], [0.238, 8.374, 9.996], [2.049, 9.017, 6.213], [6.948, 1.794, 9.885], [10.226, 0.905, 8.395], [7.036, 6.53, 9.825], [4.352, 7.884, 7.665], [3.193, 3.701, 6.322], [1.564, 6.362, 9.007], [4.943, 6.421, 12.32], [0.735, 9.336, 5.356], [2.992, 8.453, 9.841], [4.243, 5.516, 11.163], [9.304, 1.963, 7.561], [6.735, 1.449, 11.46], [8.743, 6.346, 7.746], [9.842, 10.011, 7.668], [0.864, 5.41, 12.577], [4.4, 3.028, 5.408], [8.066, 8.746, 10.663], [3.531, 5.275, 6.803], [4.938, 3.454, 9.82], [3.746, 6.597, 13.408], [7.236, 1.981, 5.657], [2.794, 10.474, 6.321], [9.833, 9.723, 6.068], [7.792, 6.409, 5.218], [9.973, 5.275, 11.789], [9.401, 6.815, 11.719], [3.943, 6.858, 6.429], [9.853, 0.966, 9.957], [7.516, 4.09, 8.841], [7.312, 8.37, 13.901], [2.828, 7.73, 5.615], [3.059, 2.506, 7.444], [2.815, 0.906, 7.673], [8.085, 0.914, 12.249], [5.938, 7.575, 19.726], [3.966, -0.305, 17.71], [9.394, 9.201, 15.965], [4.49, 2.328, 17.475], [0.617, 5.182, 23.066], [0.364, 1.871, 12.631], [0.65, 1.287, 19.28], [0.518, 6.163, 19.348], [2.368, 7.846, 21.961], [7.616, 5.183, 23.066], [9.241, 5.184, 18.851], [6.028, 9.732, 16.179], [7.617, 6.435, 21.482], [7.438, 1.711, 17.762], [9.366, 7.846, 21.964], [7.608, 9.57, 18.284], [7.614, 3.711, 21.678], [5.863, 2.595, 21.968], [0.615, 8.961, 21.678], [9.365, 4.035, 23.493], [7.618, -0.07, 23.072], [7.614, 1.184, 21.49], [5.688, -0.106, 19.553], [0.616, -0.07, 23.072], [5.871, 9.283, 23.494], [2.366, 4.033, 23.496], [9.428, 8.829, 18.094], [2.323, 7.501, 19.822], [7.619, 8.964, 21.675], [10.551, 5.094, 16.436], [7.607, 6.296, 19.43], [2.308, -0.146, 19.541], [5.861, 1.227, 23.444], [2.17, 8.576, 15.981], [2.364, 6.475, 23.434], [8.663, 5.488, 16.613], [5.866, 6.478, 23.436], [4.115, 5.182, 23.064], [6.236, 3.218, 17.943], [4.113, 3.709, 21.676], [9.364, 9.282, 23.496], [9.368, 1.225, 23.444], [1.583, 4.01, 16.793], [9.366, 2.242, 19.872], [5.705, 8.991, 18.128], [2.364, 1.223, 23.447], [4.766, 0.807, 16.052], [5.864, 4.037, 23.49], [2.337, 8.83, 18.202], [3.014, 5.029, 15.701], [7.311, 4.077, 16.418], [2.364, 2.592, 21.971], [0.616, 6.434, 21.481], [4.116, 6.435, 21.481], [2.369, 9.28, 23.491], [0.582, 7.555, 17.944], [9.368, 6.476, 23.438], [9.317, 7.587, 19.858], [5.862, 6.875, 15.564], [0.616, 1.182, 21.489], [6.081, 5.052, 18.876], [2.437, 2.373, 19.89], [9.364, 2.595, 21.97], [4.002, 1.136, 19.368], [4.113, 1.184, 21.489], [5.869, 7.846, 21.962], [7.997, 7.135, 17.596], [4.118, -0.07, 23.072], [4.121, 8.962, 21.678], [9.629, -0.189, 19.437], [7.781, 0.787, 19.451], [0.616, 3.71, 21.679], [7.587, 3.636, 13.902], [8.926, 4.28, 12.453], [0.683, 9.655, 15.784], [0.979, 2.355, 17.639], [2.435, 4.646, 13.538], [9.817, 0.714, 11.714], [0.666, 0.6, 14.795], [6.229, 5.821, 13.193], [8.237, 5.967, 14.734], [4.468, 1.593, 13.006], [5.819, 2.443, 19.825], [6.294, 2.774, 12.323], [3.771, 7.041, 15.563], [6.097, 1.547, 14.731], [0.735, 10.115, 17.553], [5.555, 0.389, 11.719], [4.05, 6.045, 19.323], [4.048, 7.591, 17.777], [7.664, 10.239, 14.786], [3.487, 0.71, 14.682], [9.117, 2.212, 14.639]]}, "notes_on_the_results": {"known_limit": "Where our DFT code holds a lanthanide's 4f shell in the core, it uses pslibrary's PAW files with an added f projector. That projector was set by agreement with VASP, so a repeat in VASP isn't wholly independent. "}, "run_times": ["melt and quench of 2 cells with the learned potential PET-MAD, 64 runs (165 atoms): 2,099 to 6,058 s each on 4 vCPUs (AMD EPYC, Intel Xeon).", "r²SCAN relaxation in our DFT code, 128 runs (165 atoms): 140 to 911 s each on 16 vCPUs (AMD EPYC, Intel Xeon).", "HSE06 single point in our DFT code, 4 runs (165 atoms): 481 to 736 s each on 16 vCPUs (AMD EPYC)."]}